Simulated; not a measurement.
{"formula": "Cs6HBr2Cl3", "space_group": "C2/m", "property": "refractive index and optical absorption", "method": {"name": "r²SCAN+rVV10 by independent particles, moved to HSE06's gap, without excitons, local fields, phonons or spin–orbit coupling", "program": "dft", "known_error": "In our tests on 54 crystals with direct gaps over 1.2 eV, it missed the refractive index measured below the gap by 3% on average, while Abbe numbers were about a quarter too high, and absorption near the edge was often only half the measured."}, "notes": ["The onsets rest on HSE06's gap, which is too narrow in such halides, and leave out excitons, which lower a real edge and so take back part of that error. In our tests on five, that gap lay from 1.5 eV under the measured edge of absorption to 0.3 above it.", "Coordinates of k are in the reciprocal axes of the conventional cell.", "The remaining notes are on the crystal's structure and ground state.", "The gap in r²SCAN+rVV10 is typically 20 to 30% too narrow, by our tests."], "structure": {"cell": {"a": 21.428, "b": 4.926, "c": 9.868, "beta": 103.26}, "sites": [["Cs", "4i", 0.1604, 0, 0.0722], ["Cs", "4i", 0.1642, 0, 0.5929], ["Cs", "4i", 0.4955, 0, 0.2362], ["H", "2a", 0, 0, 0], ["Br", "4i", 0.3351, 0, 0.6671], ["Cl", "2c", 0, 0, 0.5], ["Cl", "4i", 0.3297, 0, 0.162]], "relaxed_in": "r²SCAN+rVV10", "starting_structure": "a calculated one from the Alexandria database"}, "values": {"refractive_index_at_long_wavelengths": 1.6, "electronic_permittivity": 2.57, "refractive_index_at_589_nm": 1.63, "birefringence_at_long_wavelengths": 0.001, "birefringence_at_589_nm": 0.001, "abbe_number": 34, "onset_of_direct_absorption_at_1_per_μm_eV": 4.5, "onset_above_band_gap_eV": 0.3, "onset_of_direct_absorption_at_10_per_μm_eV": 4.97, "direct_absorption_at_589_nm_per_μm": 0, "efficiency_of_an_ideal_solar_cell_0.5_μm_thick_by_direct_absorption_percent": 0.0}, "ground_state": {"method": "r²SCAN+rVV10", "program": "dft", "energy_above_hull_meV_per_atom": 49, "magnetic_order": "none"}, "notes_on_the_results": {"notes": ["Every transition is moved up by 0.77 eV, which makes the least direct gap 4.40 eV, as in HSE06. The band gap in HSE06 is 4.20 eV, and without phonons nothing is absorbed between the two.", "The transition across r²SCAN+rVV10's least direct gap, at the zone-boundary point k = (0.5, 0.5, 0), is forbidden or nearly so: its Kane energy 2|p|²/m is under 0.01 eV. The first transition at that point whose mean Kane energy is 1 eV or more lies 1.95 eV higher.", "Some polarisation reaches 1 per μm at 4.48 eV, and at 4.58 eV all of them do, a spread of 0.10 eV. The first polarisation lies nearly perpendicular to the ab plane and the last along b, 90° apart.", "Up to 11 eV, the mean ε₂, smoothed by 0.1 eV, has peaks of 0.72 at 5.0 eV, 2.2 at 8.0 eV and 2.8 at 9.6 eV."]}, "run_times": {"this_property": ["HSE06 single point with band energies (12 atoms, 15 k-points, bands at 6 k-points): 29 s on 16 vCPUs (Intel Xeon).", "r²SCAN+rVV10 single point with independent-particle optics (12 atoms, 36 k-points, 129 bands, k·p interpolation between the k-points): 90 s on 4 vCPUs (Intel Xeon).", "r²SCAN+rVV10 single point with independent-particle optics (12 atoms, 36 k-points, 1 k-point for the optics, 38 empty bands): 61 s on 4 vCPUs (Intel Xeon).", "Together these used 18 vCPU-minutes."]}}